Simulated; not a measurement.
{"formula": "La3Ag2Zn3", "space_group": "Cmcm", "property": "Bader charges", "method": {"name": "r²SCAN, with Bader's analysis of the density", "program": "our DFT code", "known_error": "In our tests on over 100 crystals, our DFT code's and VASP's mean charges of an element differed by 0.01 e in the median, and by about 0.3 e at most, in perchlorates, where our DFT code's match a calculation with all the electrons."}, "notes": ["Sites are numbered by element in the order of the structure's list, and are given only where an element's atoms differ by 0.05 e or more.", "A Bader charge is not an oxidation state: in a salt it's usually smaller, and in an alloy it also counts how the atoms share the space.", "Our own script averages the atoms' charges, and gives any maximum of the density on a bond between two like atoms of a non-metal or metalloid to those atoms.", "Electrons between the atoms, as in an electride, count as an atom's unless the density has a maximum there."], "values": {"mean_charges_e": {"La": 1.29, "Ag": -0.96, "Zn": -0.66}, "charges_of_unlike_sites_e": {"La1": 1.22, "La2": 1.33, "Zn1": -0.99, "Zn2": -0.49}, "mean_basin_volumes_Å3": {"La": 25.5, "Ag": 25.5, "Zn": 22.8}}, "structure": {"cell": {"a": 4.73, "b": 10.671, "c": 15.517}, "sites": [["La", "4c", 0, 0.1175, 0.25], ["La", "8f", 0, 0.3975, 0.1032], ["Ag", "8f", 0, 0.3043, 0.6], ["Zn", "4c", 0, 0.8267, 0.25], ["Zn", "8f", 0, 0.1059, 0.0404]], "relaxed_in": "r²SCAN", "starting_structure": "a calculated one from the Alexandria database"}, "ground_state": {"method": "r²SCAN", "program": "our DFT code", "energy_above_hull_meV_per_atom": 25, "magnetic_order": "none"}, "run_times": {"this_property": ["Our DFT code, r²SCAN single point with Bader charges (16 atoms, 288 k-points): 27 s on 16 vCPUs (AMD EPYC)."]}}